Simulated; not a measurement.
{"formula": "Sr2Au2Sn", "space_group": "Immm", "property": "relaxed structure and formation energy", "method": {"name": "r²SCAN", "program": "dft", "known_error": "On alloys and other crystals with few anions or none in our tests, it missed measured formation enthalpies by 0.05 eV per atom and volumes by 1.5% on average. Its competing phases and elements may have used one too. Put on one zero, their energies agreed within 0.13 meV per atom in nine of ten, but about one magnetic run in fifty ended in another state."}, "notes": ["A learned potential took the relaxation's first steps, and DFT finished it. No distortion of lower symmetry was looked for, except any that an order of spins or orbitals brings, so the crystal may be unstable against one.", "The values with spin–orbit coupling rest on a further run, with no atom moved. All the others leave it out.", "The hull is built from a list of measured and predicted phases of these elements, in the same method. Most of those were relaxed by a learned potential and then loosely by DFT, which in a few left the potential's cell as it was.", "In our tests the cohesive energies of 22 transition metals missed by 0.4 eV per atom on average, and a compound carries its elements' errors in proportion.", "The states at the Fermi level are averaged over about 0.1 eV.", "Our list of phases has no other structure of this formula, so none was compared.", "r²SCAN puts grey tin, the reference for Sn, about 0.1 eV per atom too far below white tin, the metal (against the real difference in Mehl et al., arXiv:2010.07168). So a metal's formation energy can be about 0.1 eV too high for each Sn atom, as our fit to measured intermetallics also finds, with a wide scatter. That changes its energy above the hull only where elemental Sn is a competing phase."], "structure": {"cell": {"a": 4.65, "b": 6.484, "c": 9.106}, "sites": [["Sr", "4i", 0, 0, 0.2949], ["Au", "4g", 0, 0.2833, 0], ["Sn", "2b", 0, 0.5, 0.5]], "relaxed_in": "r²SCAN", "before_relaxation": {"source": "a calculated one from the Alexandria database", "space_group": "Immm", "cell": {"a": 4.707, "b": 6.488, "c": 9.203}, "sites": [["Sr", "4i", 0, 0, 0.2951], ["Au", "4g", 0, 0.2814, 0], ["Sn", "2b", 0, 0.5, 0.5]]}}, "values": {"formation_energy_eV_per_atom": -0.804, "energy_above_hull_meV_per_atom": 14, "cohesive_energy_eV_per_atom": 3.54, "band_gap_eV": 0.0, "states_at_fermi_level_per_eV_per_atom": 0.26, "unenhanced_sommerfeld_coefficient_mJ_per_K2_per_mol_of_atoms": 0.62, "density_g_per_cm3": 8.32, "volume_Å3_per_atom": 27.46, "magnetic_order": "none", "formation_energy_with_spin_orbit_eV_per_atom": -0.802, "band_gap_with_spin_orbit_eV": 0.0, "states_at_fermi_level_with_spin_orbit_per_eV_per_atom": 0.26, "dimensions_of_bonding": 3, "is_polar": false, "nearest_neighbours_Å": {"Au–Au": 2.81, "Au–Sn": 2.96, "Sr–Au": 3.25}, "neighbours": {"Sr": "6 Au (2 at 3.25 and 4 at 3.30 Å), 4 Sn (2 at 3.55 and 2 at 3.74 Å) and 1 Sr at 3.74 Å", "Au": "1 Au at 2.81 Å, 2 Sn at 2.96 Å and 6 Sr (2 at 3.25 and 4 at 3.30 Å)", "Sn": "4 Au at 2.96 Å and 8 Sr (4 at 3.55 and 4 at 3.74 Å)"}, "lowest_mixture_of_other_formulas": [{"formula": "SrAuSn", "space_group": "Pnma", "share_of_atoms": 0.6, "formation_energy_eV_per_atom": -0.815, "structure_is_from": "the Materials Project"}, {"formula": "SrAu", "space_group": "P2_1/m", "share_of_atoms": 0.4, "formation_energy_eV_per_atom": -0.822, "structure_is_from": "the Materials Project"}], "energy_above_that_mixture_meV_per_atom": 14}, "notes_on_the_results": {"notes": ["The formation energy is relative to fcc Sr (ferromagnetic in r²SCAN, unlike the real metal; the moments lower it by about 8 meV per atom), fcc Au and grey Sn.", "The relaxed crystal is itself among the listed phases, one from Alexandria.", "No lower state came from starting with parallel spins.", "Its electrons could fill whole bands, but these overlap the next by at least 1.58 eV."]}, "run_times": {"relaxation_and_ground_state": ["The learned potential PET-MAD, first guess at the structure, which DFT may not use (5 atoms): 10 s on 4 vCPUs (Intel Xeon).", "r²SCAN single point, 2 runs (5 atoms): 5 s (72 k-points, spin-polarised) and 5 s (256 k-points, light settings) on 4 vCPUs (AMD EPYC).", "r²SCAN single point, 2 runs (5 atoms): 5 s (256 k-points, spin-polarised, light settings) and 6 s (768 k-points) on 16 vCPUs (AMD EPYC).", "r²SCAN single point (5 atoms, 256 k-points, spin-polarised, light settings): 3 s on one H100 GPU.", "r²SCAN relaxation, 2 runs (5 atoms): 6 s (256 k-points, 5 steps) and 16 s (768 k-points, 4 steps) on 16 vCPUs.", "r²SCAN single point with band energies (5 atoms, 360 k-points, bands at 268 k-points): 12 s on 4 vCPUs (AMD EPYC 9R45).", "r²SCAN single point with density of states (5 atoms, 256 k-points, 2,048-point k-mesh for the density of states): 12 s on 4 vCPUs (Intel Xeon 6975P-C).", "r²SCAN+SOC single point with density of states (5 atoms, 256 k-points, 2,048-point k-mesh for the density of states): 3 s on one H100 GPU.", "Together these used 12 vCPU-minutes and 6 s of an H100."]}}